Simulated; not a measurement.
{"formula": "SbPoCl", "space_group": "P6_3mc", "property": "refractive index and optical absorption", "method": {"name": "r²SCAN+rVV10 by independent particles, moved to HSE06's gap, without excitons, local fields, phonons or spin–orbit coupling", "program": "dft", "known_error": "In our test on PbTe, whose gap spin–orbit coupling nearly closes, this method falsely made it a solar cell of 28% efficiency."}, "notes": ["Local fields would lower the index and the absorption most for light polarised perpendicular to its layers. In our tests on four layered semiconductors, that index less the one within the layers was 0.2 to 0.6 too high, so a large birefringence may be half the real one, and a small one many times too small or of the wrong sign. If p, d or f levels of Sb and Po form a band edge, spin–orbit coupling mixes them, which can shrink the spread between polarisations.", "The onsets share the error of HSE06's gap. We have no test against measurement on compounds of Po or At, and in our tests on 56 of Tl, Pb or Bi, HSE06 without spin–orbit coupling missed the measured gap by 0.5 eV on average, and was usually too wide.", "The remaining notes are on the crystal's structure and ground state.", "Nearly all the compounds of Po from which the hull is built are copies of like elements' compounds, so a missing competing phase is likelier than usual.", "The ground state's two gaps alone don't show whether spin–orbit coupling has inverted the bands.", "Without spin–orbit coupling, the gap in r²SCAN+rVV10 of a compound of Pb, Bi or Po can be far wider than the real one, as it is in PbTe and Bi₂Te₃.", "With spin–orbit coupling a gap in r²SCAN+rVV10 is usually too narrow, unless the bands are inverted, so it needn't be nearer the real one than the gap without."], "caution": "Some of these results are doubtful; see the notes after them.", "structure": {"cell": {"a": 4.219, "c": 12.374}, "sites": [["Sb", "2b", "1/3", "2/3", 0], ["Po", "2b", "1/3", "2/3", 0.3562], ["Cl", "2a", 0, 0, 0.1404]], "relaxed_in": "r²SCAN+rVV10", "starting_structure": "a calculated one, made by putting other elements into a structure from the Materials Project or the Crystallography Open Database, with its cell estimated from like compounds, by learned potentials and a fit to DFT's volumes"}, "values": {"refractive_index_at_long_wavelengths": 3.44, "electronic_permittivity": 11.8, "refractive_index_at_589_nm": 4.5, "refractive_index_at_589_nm_by_polarisation": {"across c": 4.85, "along c": 3.71}, "birefringence_at_long_wavelengths": 0.3, "birefringence_at_589_nm": 1.144, "abbe_number": null, "onset_of_direct_absorption_at_1_per_μm_eV": 1.46, "onset_above_band_gap_eV": 0.68, "onset_of_direct_absorption_at_10_per_μm_eV": 2.1, "direct_absorption_at_589_nm_per_μm": 10, "efficiency_of_an_ideal_solar_cell_0.5_μm_thick_by_direct_absorption_percent": 17.3}, "ground_state": {"method": "r²SCAN+rVV10", "program": "dft", "energy_above_hull_meV_per_atom": 0, "magnetic_order": "none"}, "notes_on_the_results": {"notes": ["Spin–orbit coupling takes much of HSE06's gap, so this spectrum, which lacks it, may be far from the real one.", "Every transition is moved up by 0.25 eV, which makes the least direct gap 0.78 eV, as in HSE06. That is also its band gap.", "The transition across r²SCAN+rVV10's least direct gap, at Γ, is allowed: its Kane energy 2|p|²/m is 1.13 eV, as a mean over polarisations (0.00 across c and 3.4 along c).", "Direct absorption that is under 1 per μm, but can still matter in a thick piece, begins at the least direct gap of 0.78 eV.", "Some polarisation reaches 1 per μm at 0.87 eV, and at 1.74 eV all of them do, a spread of 0.87 eV. By axis, it is first reached at 1.74 eV across c and 0.87 eV along c.", "Up to 8 eV, the mean ε₂, smoothed by 0.1 eV, has peaks of 21 at 3.2 eV and 19 at 4.1 eV.", "Light of 589 nm lies above the direct gap, so the index there is the real part of a complex one, which we haven't tested and which can change fast with the wavelength. The mean index rises by 0.2891 from 656 to 486 nm, for an Abbe number of 12.1, which doesn't count, since the crystal absorbs at or near those wavelengths.", "Sunlight (AM1.5G) offers 55.5 mA/cm² above the band gap of 0.78 eV, of which a film 500 nm thick on a mirror, with no reflection at its front, absorbs 38.1. With only the radiative loss of a perfect absorber with that gap, a film's efficiency would be 17.3%.", "Where absorption is strong near so narrow a direct gap, a small error in that gap changes the index greatly, even at long wavelengths. So the index, the permittivity and any birefringence may be far off.", "Spin–orbit coupling, which is left out, narrows the least direct gap by 0.59 eV, and may move the onsets by as much. A solar cell's efficiency could be far from this one.", "Spin–orbit coupling may invert these bands, which would make this spectrum's edge false."]}, "run_times": {"this_property": ["HSE06 single point with band energies (6 atoms, 147 k-points, bands at 1 k-point): 27 s on 16 vCPUs (AMD EPYC).", "r²SCAN+rVV10 single point with independent-particle optics, 2 runs (6 atoms, 243 k-points): 13 s (1 k-point for the optics, 11 empty bands) and 2.0 min (34 empty bands, k·p interpolation between the k-points) on 4 vCPUs (AMD EPYC).", "Together these used 16 vCPU-minutes."]}}